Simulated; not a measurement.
{"formula": "SrMg3GeN4", "space_group": "Cm", "property": "spin–orbit splittings at the band edges", "method": {"name": "r²SCAN with spin–orbit coupling", "program": "dft", "known_error": "In our tests on 11 semiconductors with no atom heavier than tellurium, r²SCAN's split-off energies were typically 5% under the measured ones (in Carrier and Wei, arXiv:cond-mat/0403409), while its gaps are usually too narrow, and its spin splittings have had only one test against measurement (Sakano et al., arXiv:1205.3005)."}, "notes": ["The bands, and so the gap, were made self-consistent with spin–orbit coupling, with no atom moved.", "Coordinates of k are in the reciprocal axes of the conventional cell.", "The remaining notes are on the crystal's structure and ground state.", "The gap in r²SCAN is typically 20 to 30% too narrow, by our tests."], "values": {"r²SCAN_gap_without_the_coupling_eV": 1.72, "r²SCAN_gap_with_the_coupling_eV": 1.72, "valence_top_at": "zone-boundary point k = (0, 0, 0.5)", "conduction_bottom_at": "Γ", "valence_spin_splitting_meV": 0, "valence_spin_splitting_coefficient_α_eV_Å": "under 0.05", "conduction_spin_splitting_meV": 0, "conduction_spin_splitting_coefficient_α_eV_Å": "under 0.05"}, "structure": {"cell": {"a": 11.793, "b": 3.35, "c": 8.39, "beta": 134.57}, "sites": [["Sr", "2a", 0, 0, 0], ["Mg", "2a", 0.1713, 0, 0.8243], ["Mg", "2a", 0.364, 0, 0.5533], ["Mg", "2a", 0.8119, 0, 0.1887], ["Ge", "2a", 0.6254, 0, 0.433], ["N", "2a", 0.2045, 0, 0.6109], ["N", "2a", 0.4122, 0, 0.1815], ["N", "2a", 0.5885, 0, 0.8568], ["N", "2a", 0.7415, 0, 0.3562]], "relaxed_in": "r²SCAN", "starting_structure": "a calculated one from the Materials Project"}, "ground_state": {"method": "r²SCAN", "program": "dft", "energy_above_hull_meV_per_atom": 66, "magnetic_order": "none"}, "notes_on_the_results": {"notes": ["Without the coupling, neither edge is a threefold level that lies clear of the other bands, so no split-off energy is given.", "Spins at the valence edge: the band's two branches lie within 1 meV of each other. Near the zone-boundary point k = (0, 0, 0.5) they have no splitting that is linear in k, or one with a coefficient under 0.05 eV Å. The fit gives about 0.018, which is too small to be resolved here.", "Spins at the conduction edge: the band's two branches lie within 1 meV of each other. Near Γ they have no splitting that is linear in k, or one with a coefficient under 0.05 eV Å. The fit gives about 0.045, which is too small to be resolved here.", "The remaining notes are on the crystal's structure and ground state.", "The crystal lies 66 meV per atom above another structure of this formula, one built by analogy with a form of SrMg₃SiN₄, in space group I4_1/a."]}, "run_times": {"this_property": ["r²SCAN+SOC single point with band energies (9 atoms, 81 k-points, with a search for the band edges over many further k-points): 15 s on 16 vCPUs (AMD EPYC)."]}}